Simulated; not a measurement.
{"formula": "Cd3ZnO4", "space_group": "Cmmm", "property": "electronic permittivity and Born charges", "method": {"name": "HSE06 perturbation theory, with the ions held, on the structure from r²SCAN", "program": "dft", "known_error": "In our tests of HSE06 on 19 crystals without moments, the electronic permittivity was typically 2% from the measured one, and at worst 35% too low."}, "notes": ["The structure's stability wasn't tested in HSE06.", "The remaining notes are on the crystal's structure and ground state.", "The gap of an oxide of Zn, Cd, In or tetravalent Sn in r²SCAN is often half the real one."], "caution": "Some of these results are doubtful; see the notes after them.", "structure": {"cell": {"a": 6.528, "b": 9.164, "c": 3.277}, "sites": [["Cd", "2a", 0, 0, 0], ["Cd", "4f", 0.25, 0.25, 0.5], ["Zn", "2b", 0.5, 0, 0], ["O", "4h", 0.2558, 0, 0.5], ["O", "4i", 0, 0.272, 0]], "relaxed_in": "r²SCAN", "starting_structure": "a calculated one from the Alexandria database"}, "values": {"electronic_permittivity": null, "refractive_index": null, "principal_refractive_indices": null, "birefringence": null, "reflectance_below_the_gap": null, "electronic_polarisability_Å3_per_formula_unit": null, "electronic_permittivity_tensor": null, "born_charges_e": null}, "ground_state": {"method": "r²SCAN", "program": "dft", "energy_above_hull_meV_per_atom": 71, "magnetic_order": "none"}, "notes_on_the_results": {"notes": ["The numbers that follow are only as calculated, and are too unsure to count as results. The response to a field didn't converge with the k-points of our usual mesh, and no finer one was run.", "Electronic permittivity ε∞, with the ions held: 5.01 along a, 5.03 along b and 5.05 along c, with a mean of 5.03. Well below the gap and above the vibrations, the mean gives a refractive index of 2.243, and the birefringence is 0.009.", "Born charges in e, as means over directions: Cd1 +2.46, Cd2 +2.43, Zn +2.54, O1 −2.47, O2 −2.46.", "Where the gap without exact exchange is narrow or closed, as it is here, HSE06's electronic permittivity can be far off.", "The remaining notes are on the crystal's structure and ground state.", "Another structure of this formula, one from Alexandria in space group Pmn2_1, lies 9 meV per atom below the crystal."]}, "run_times": {"this_property": ["HSE06 single point (8 atoms, 105 k-points): 10 s on 16 vCPUs (AMD EPYC).", "HSE06 DFPT permittivity and Born charges with their ground state (8 atoms, 105 k-points): 9.6 min on 16 vCPUs (AMD EPYC).", "Together these used 2.6 vCPU-hours."]}}